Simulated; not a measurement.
{"formula": "BaSrSn6", "space_group": "R-3m", "property": "orbital make-up of the electronic states", "method": {"name": "r²SCAN, with Löwdin's projections of the states", "program": "our DFT code", "known_error": "In our tests on 61 crystals, our DFT code and VASP agreed within 0.05 eV on a centre and 1 point on a share nine times in ten, but another choice of orbitals often changes a share by 10 to 60% of itself, and typically moves a centre by 0.1 eV, or by 0.3 for an early metal's d and 0.7 for a metal's p."}, "notes": ["Our DFT code projects the states on free atoms' orbitals, made orthogonal by Löwdin's method, and our own script averages over energy, so counts and shares are approximate.", "A shell's centre is the mean energy of the middle 80% of its filled states, over all its element's atoms, and its marks are the means around their 10% and 90% points. Its count includes its share of the bonds, so a formally empty shell has one too.", "Energies are from the Fermi level, and states are counted down to −17 eV. A shell may have gaps between its marks, so its centre is a mean and needn't be a level. Weight in a distant band can pull a mark far out, and the centre too.", "Densities of states are of both spins, and are converged to about 5%, except beside narrow peaks and in dips. Those at the Fermi level are averaged over about 0.1 eV, so beside a steep edge they take in its tail.", "The rest of the states lies in shells that aren't named, such as most elements' outer s, or in no orbital, as between the atoms. Most metals' empty p shells aren't projected on, so their neighbours' counts and shares take in part of that weight.", "The empty d shells of Ba and Sr are projected on for the shares, and not for the counts.", "The d shells of Ba and Sr are wide enough to take in part of the neighbours' states, so their weight at the Fermi level can be too high.", "These states are calculated without spin–orbit coupling, which would split Ba 5p and Sn 5p.", "The remaining notes are on the crystal's structure and ground state.", "r²SCAN puts grey tin, the reference for Sn, about 0.1 eV per atom too far below white tin, the metal (against the real difference in Mehl et al., arXiv:2010.07168). So a metal's formation energy can be about 0.1 eV too high for each Sn atom, as our fit to measured intermetallics also finds, with a wide scatter. That changes its energy above the hull only where elemental Sn is a competing phase."], "caution": "The crystal's structure or ground state is in some doubt; see the notes after the results.", "values": {"filled_shells": {"Ba 5p": {"electrons_per_atom": 6.0, "centre_eV": -13.8, "lower_mark_eV": -13.9, "upper_mark_eV": -13.2}, "Sn 5s": {"electrons_per_atom": 1.7, "centre_eV": -6.88, "lower_mark_eV": -9.8, "upper_mark_eV": -2.8}, "Sn 5p": {"electrons_per_atom": 2.7, "centre_eV": -2.65, "lower_mark_eV": -7.5, "upper_mark_eV": -0.6}}, "states_at_the_fermi_level_per_eV_per_atom": 0.46, "mean_states_per_eV_per_atom_in_ranges_from_the_fermi_level": {"−1.5 to 0 eV": 0.44, "−0.3 to 0 eV": 0.41, "0 to 0.3 eV": 0.46, "0 to 1.5 eV": 0.5}, "shares_at_the_fermi_level_percent": {"Sn 5p": 66, "Sr 4d": 12, "Sn 5s": 9, "Ba 5d": 9, "the rest": 4}, "states_at_the_fermi_level_per_eV_per_atom_of_its_element": {"Ba 5d": 0.31, "Sr 4d": 0.45, "Sn 5s": 0.057, "Sn 5p": 0.41}}, "structure": {"cell": {"a": 7.192, "c": 32.967}, "sites": [["Ba", "6c", 0, 0, 0.2084], ["Sr", "6c", 0, 0, 0.3648], ["Sn", "18h", 0.1389, 0.8611, 0.9561], ["Sn", "18h", 0.1464, 0.8536, 0.5433]], "relaxed_in": "r²SCAN", "starting_structure": "a calculated one, made by putting other elements into a structure from the Materials Project or the Crystallography Open Database and relaxing it with the learned potential PET-OMat"}, "ground_state": {"method": "r²SCAN", "program": "our DFT code", "energy_above_hull_meV_per_atom": 69, "magnetic_order": "none"}, "notes_on_the_results": {"notes": ["Within 1.5 eV of the Fermi level the density of states, per eV and atom and averaged over about 0.1 eV, is highest (0.64) at −1.35 eV. Within 1.5 eV of the Fermi level it is lowest (0.31) at −1.10 eV.", "The remaining notes are on the crystal's structure and ground state.", "Started from a learned potential's guess instead, DFT relaxes the crystal into another form, with space group R-3m and 31.62 Å³ per atom, which is 5 meV per atom lower.", "Another structure of this formula, one from Alexandria in space group P-6m2, lies 13 meV per atom below the crystal."]}, "run_times": {"this_property": ["Our DFT code, r²SCAN single point with density of states, 2 runs (16 atoms, 6×6×6 k-mesh, 11×11×11 k-mesh for the density of states): 56 to 61 s each on 16 vCPUs (AMD EPYC).", "Of these, the runs added for the analysis of the shells (methods run: r²SCAN) used 16 vCPU-minutes.", "Of these, the runs added for the analysis of the Fermi level (methods run: r²SCAN) used 15 vCPU-minutes.", "A calculation may also rest on runs that weren't added for it."]}}